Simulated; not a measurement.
{"formula": "Mo2Pt", "space_group": "I4_1/amd", "property": "Bader charges", "method": {"name": "r²SCAN, with Bader's analysis of the density", "program": "our DFT code", "known_error": "In our tests on over 100 crystals, our DFT code's and VASP's mean charges of an element differed by 0.01 e in the median, and by about 0.3 e at most, in perchlorates, where our DFT code's match a calculation with all the electrons."}, "notes": ["Sites are numbered by element in the order of the structure's list, and are given only where an element's atoms differ by 0.05 e or more.", "A Bader charge is not an oxidation state: in a salt it's usually smaller, and in an alloy it also counts how the atoms share the space.", "Our own script averages the atoms' charges, and gives any maximum of the density on a bond between two like atoms of a non-metal or metalloid to those atoms.", "Electrons between the atoms, as in an electride, count as an atom's unless the density has a maximum there.", "The values leave out spin–orbit coupling."], "values": {"mean_charges_e": {"Mo": 0.57, "Pt": -1.13}, "charges_of_unlike_sites_e": {"Mo1": 0.47, "Mo2": 0.66}, "mean_basin_volumes_Å3": {"Mo": 13.9, "Pt": 18.1}}, "structure": {"origin_choice": 2, "cell": {"a": 3.95, "c": 23.555}, "sites": [["Mo", "8e", 0, 0.25, 0.1241], ["Mo", "8e", 0, 0.25, 0.7927], ["Pt", "8e", 0, 0.25, 0.2907]], "relaxed_in": "r²SCAN", "starting_structure": "a calculated one from the Alexandria database"}, "ground_state": {"method": "r²SCAN", "program": "our DFT code", "energy_above_hull_meV_per_atom": 90, "magnetic_order": "none"}, "run_times": {"this_property": ["Our DFT code, r²SCAN single point with Bader charges (12 atoms, 675 k-points): 32 s on 4 vCPUs (Intel Xeon)."]}}